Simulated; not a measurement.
{"formula": "AlAsO3", "space_group": "R-3", "property": "infrared spectrum", "method": {"name": "r²SCAN+rVV10, from the harmonic vibrations at Γ and the Born charges, with the response to a field in r²SCAN", "program": "dft", "known_error": "In our tests of r²SCAN on 200 measured infrared and Raman lines of 41 crystals, half of the frequencies were within 1.6% and nine in ten within 7%, soft ones worst, but no intensity was compared with a measurement."}, "notes": ["By symmetry, the optical modes are 5Ag + 5Eg, seen in Raman spectra alone; and 4Au + 4Eu, seen in infrared spectra alone.", "Only a few kinds of bond are examined in naming a mode's motion, so it may also stretch others.", "The lines are at their harmonic, transverse frequencies. Stability away from Γ wasn't calculated. Intensities are areas, averaged over directions and for a mole of the formula as it's written. A relative one has the largest as 100, and is null where symmetry forbids the line. Brackets give the direction of the field that is absorbed. Only the main shares of the kinetic energy are given.", "The remaining notes are on the crystal's structure and ground state.", "The gap in r²SCAN+rVV10 is typically 20 to 30% too narrow, by our tests."], "values": {"infrared_active_lines": 8, "strongest_line_cm-1": 559, "its_intensity_km_per_mol": 2536, "total_intensity_km_per_mol": 3929, "highest_polar_longitudinal_frequency_cm-1": 854, "lines": [{"frequency_cm-1": 192, "symmetry": "Eg", "relative_intensity": null, "raman_active": true, "kinetic_energy": "As 88%"}, {"frequency_cm-1": 262, "symmetry": "Ag", "relative_intensity": null, "raman_active": true, "kinetic_energy": "As 91%"}, {"frequency_cm-1": 281, "symmetry": "Ag", "relative_intensity": null, "raman_active": true, "kinetic_energy": "Al 88%"}, {"frequency_cm-1": 286, "symmetry": "Eg", "relative_intensity": null, "raman_active": true, "kinetic_energy": "O 96%"}, {"frequency_cm-1": 303, "symmetry": "Eu (⊥ c)", "relative_intensity": 3, "raman_active": false, "kinetic_energy": "O 57%, As 33%"}, {"frequency_cm-1": 330, "symmetry": "Au (∥ c)", "relative_intensity": 4, "raman_active": false, "kinetic_energy": "O 58%, As 36%"}, {"frequency_cm-1": 410, "symmetry": "Eu (⊥ c)", "relative_intensity": 10, "raman_active": false, "kinetic_energy": "Al 48%, O 44%"}, {"frequency_cm-1": 472, "symmetry": "Eg", "relative_intensity": null, "raman_active": true, "kinetic_energy": "O 78%, Al 19%", "motion": "stretches Al–O"}, {"frequency_cm-1": 498, "symmetry": "Ag", "relative_intensity": null, "raman_active": true, "kinetic_energy": "O 98%"}, {"frequency_cm-1": 536, "symmetry": "Au (∥ c)", "relative_intensity": 4, "raman_active": false, "kinetic_energy": "Al 60%, O 31%"}, {"frequency_cm-1": 536, "symmetry": "Eg", "relative_intensity": null, "raman_active": true, "kinetic_energy": "Al 77%, O 19%", "motion": "stretches Al–O"}, {"frequency_cm-1": 555, "symmetry": "Ag", "relative_intensity": null, "raman_active": true, "kinetic_energy": "O 88%", "motion": "stretches Al–O"}, {"frequency_cm-1": 559, "symmetry": "Eu (⊥ c)", "relative_intensity": 100, "raman_active": false, "kinetic_energy": "O 82%", "motion": "stretches As–O and Al–O"}, {"frequency_cm-1": 580, "symmetry": "Eu (⊥ c)", "relative_intensity": 7, "raman_active": false, "kinetic_energy": "O 85%, Al 15%", "motion": "stretches Al–O"}, {"frequency_cm-1": 598, "symmetry": "Au (∥ c)", "relative_intensity": 0, "raman_active": false, "kinetic_energy": "O 100%", "motion": "stretches Al–O"}, {"frequency_cm-1": 693, "symmetry": "Eg", "relative_intensity": null, "raman_active": true, "kinetic_energy": "O 96%", "motion": "stretches As–O and Al–O"}, {"frequency_cm-1": 725, "symmetry": "Au (∥ c)", "relative_intensity": 27, "raman_active": false, "kinetic_energy": "O 79%, Al 16%", "motion": "stretches Al–O and As–O"}, {"frequency_cm-1": 810, "symmetry": "Ag", "relative_intensity": null, "raman_active": true, "kinetic_energy": "O 93%", "motion": "stretches As–O and Al–O"}]}, "structure": {"cell": {"a": 4.748, "c": 18.953}, "sites": [["Al", "6c", 0, 0, 0.1668], ["As", "6c", 0, 0, 0.4013], ["O", "18f", 0.0004, 0.3375, 0.5548]], "relaxed_in": "r²SCAN+rVV10", "starting_structure": "a calculated one from the Alexandria database"}, "ground_state": {"method": "r²SCAN+rVV10", "program": "dft", "energy_above_hull_meV_per_atom": 1, "magnetic_order": "none"}, "notes_on_the_results": {"notes": ["The Born charges, as means over directions and each element's atoms, are 3.11 for Al, 2.73 for As and −1.95 for O. A line's dipole needn't follow from the mean Born charges, since their principal values run from −3.23 to −1.12 for O."]}, "run_times": {"this_property": ["r²SCAN+rVV10 finite-difference Γ-point phonons with their ground state (10 atoms, 81 k-points): 20 s on 16 vCPUs (AMD EPYC).", "r²SCAN DFPT permittivity and Born charges with their ground state (10 atoms, 81 k-points, further k-points of its own for the field's response): 7 s on 4 vCPUs (AMD EPYC 9R45).", "Together these used 5.8 vCPU-minutes."]}}